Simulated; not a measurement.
{"material": "amorphous Ta₀.₇Zn₀.₃O₁.₄₉N₀.₃₇ on GaN", "family": "amorphous insulators on GaN and silicon carbide", "design": {"channel": "GaN", "host": "Ta", "guest": "Zn", "share": 0.3, "nitrogen": 0.2}, "what": "one cell of amorphous Ta₀.₇Zn₀.₃O₁.₄₉N₀.₃₇", "formula": "Ta26Zn11N14O55", "method": "Quenched from the melt with the learned potential PET-MAD, which also gave the vibrations, and relaxed with its cell in r²SCAN (our DFT code). The gap with vibrations is from one snapshot, so its difference from the gap at rest is noisy. A gap is at Γ. It passes over one filled level for every 20 anions, and up to as many empty ones that are spread over fewer than ten atoms. The optical permittivity is from r²SCAN in VASP.", "check_against_measurements": {"summary": "Barriers for holes were compared with 18 photoemission values from three groups, mostly of simple oxides on GaN. A change of insulator within one group's values was 0.63 eV off, against 1.03 eV for predicting no change, but among the metal oxides alone it was hardly better than predicting no change. Barriers for electrons failed the same check (1.6 eV off, no better than no change), and oxynitrides, the interface's own dipole and the other properties are unchecked.", "properties": {"barrier for holes": {"bar": "missed, with an error in a change of 0.63 eV, where 0.5 was allowed and predicting no change gives 1.03", "least_change_taken_as_resolved": "0.65 eV"}}, "failed": {"barrier for electrons": "an error in a change of 1.63 eV, against a bar of 0.50 and 1.60 for predicting no change"}}, "known_limit": "Against 12 measured cases on GaN and SiC, ten of this method's conduction edges were within about 0.8 eV, as often high as low. MgO's was about 3 eV too low, and that of an oxide of Al and Ti 1.5 eV too high. So a change in the barrier for electrons between insulators was no better than predicting none.", "caveats": ["By our own rule, a cell is partly crystallised if its cations' strongest Bragg peak is over half a perfect crystal's. Glassy ones have 0.15 to 0.4 of it, and some lie between.", "The hybrid's gaps of these glasses can miss those of real films by about 2 eV either way. Silica's is 9.9 eV against a measured 8.9 (Afanas'ev and Stesmans, 2000), and MgO's barriers on GaN are 2.3 eV for holes and 0.1 for electrons, against a measured 1.2 and 2.8 (Supardan and colleagues, 2019)."], "quench_ps": 14.7, "partly_crystallised": false, "density_g_cm3": 7.06, "optical_permittivity_zz": 4.399, "gap_ev": {"r2scan": 3.136, "hse06": 4.021, "dielectric_dependent_pbe0": 4.589, "dielectric_dependent_pbe0_with_vibrations": 4.193}, "cations": {"Ta": {"anions_around": 5.577, "median_bond_angstrom": 1.963}, "Zn": {"anions_around": 3.818, "median_bond_angstrom": 1.982}}, "largest_force_left_ev_angstrom": 0.025, "structure_from_learned_potential": {"lattice_angstrom": [[11.581, 0.0, 0.0], [0.0, 11.581, 0.0], [0.0, 0.0, 11.581]], "sites_fractional": [["Zn", 0.3171, 0.2063, 0.5873], ["Zn", 0.9245, 0.1114, 0.385], ["Ta", 0.7553, 0.8991, 0.283], ["O", 0.726, 0.3492, 0.5544], ["O", 0.0422, 0.6973, 0.5064], ["Zn", 0.1947, 0.5767, 0.0648], ["O", 0.6459, 0.2118, 0.3815], ["Ta", 0.1157, 0.6117, 0.3473], ["N", 0.3117, 0.9926, 0.3018], ["O", 0.5834, 0.6287, 0.5225], ["O", 0.3008, 0.5011, 0.9611], ["Zn", 0.7971, 0.3189, 0.4009], ["N", 0.4856, 0.9242, 0.7842], ["Zn", 0.881, 0.6994, 0.4842], ["N", 0.8517, 0.217, 0.2601], ["O", 0.4451, 0.8358, 0.5668], ["O", 0.1322, 0.866, 0.044], ["O", 0.1005, 0.269, 0.2932], ["O", 0.9484, 0.7376, 0.11], ["Ta", 0.9592, 0.2939, 0.8691], ["O", 0.4952, 0.2849, 0.0075], ["Ta", 0.6727, 0.576, 0.8544], ["N", 0.8391, 0.5929, 0.6044], ["N", 0.5884, 0.8898, 0.3704], ["O", 0.2089, 0.9033, 0.8087], ["Zn", 0.9802, 0.2796, 0.1761], ["Ta", 0.351, 0.6387, 0.8779], ["Ta", 0.8437, 0.6637, 0.2112], ["O", 0.6454, 0.7132, 0.7549], ["Ta", 0.0852, 0.3086, 0.4571], ["Ta", 0.5518, 0.7099, 0.1194], ["O", 0.6478, 0.3461, 0.1851], ["O", 0.1163, 0.5726, 0.6929], ["N", 0.8126, 0.7549, 0.3505], ["O", 0.0045, 0.7382, 0.7783], ["O", 0.1879, 0.553, 0.219], ["Ta", 0.3367, 0.9002, 0.6769], ["O", 0.4932, 0.0734, 0.4219], ["O", 0.0919, 0.0926, 0.4308], ["Ta", 0.0984, 0.8213, 0.8875], ["Ta", 0.18, 0.6847, 0.5959], ["O", 0.6683, 0.902, 0.5923], ["O", 0.4767, 0.8401, 0.1754], ["O", 0.7008, 0.1688, 0.0481], ["Ta", 0.9461, 0.582, 0.7378], ["Ta", 0.3878, 0.1697, 0.0587], ["O", 0.4829, 0.5492, 0.8476], ["Ta", 0.6066, 0.2816, 0.6467], ["O", 0.6388, 0.6688, 0.9814], ["N", 0.3124, 0.0662, 0.6756], ["Ta", 0.6479, 0.026, 0.4821], ["O", 0.3047, 0.22, 0.3924], ["O", 0.3246, 0.1451, 0.9097], ["O", 0.4202, 0.7221, 0.9926], ["O", 0.9593, 0.5798, 0.2895], ["Zn", 0.4591, 0.4458, 0.9935], ["Ta", 0.6985, 0.5209, 0.5588], ["O", 0.506, 0.5396, 0.1253], ["O", 0.9842, 0.3286, 0.0235], ["O", 0.8878, 0.9389, 0.1976], ["N", 0.0416, 0.1599, 0.8263], ["O", 0.2431, 0.6122, 0.4696], ["O", 0.3086, 0.7148, 0.7278], ["Ta", 0.9061, 0.0471, 0.7966], ["O", 0.6504, 0.0286, 0.2143], ["Ta", 0.605, 0.4873, 0.2562], ["Ta", 0.6675, 0.2601, 0.9226], ["N", 0.812, 0.2152, 0.841], ["O", 0.5598, 0.2178, 0.8006], ["O", 0.478, 0.1756, 0.2284], ["O", 0.6354, 0.4597, 0.7042], ["O", 0.7409, 0.5487, 0.1674], ["Ta", 0.6355, 0.8743, 0.7471], ["O", 0.7151, 0.4827, 0.3907], ["Ta", 0.6965, 0.1919, 0.2161], ["Ta", 0.4739, 0.9888, 0.2541], ["O", 0.5666, 0.6542, 0.2902], ["Ta", 0.4663, 0.2465, 0.3883], ["N", 0.7931, 0.0107, 0.4111], ["Ta", 0.1981, 0.1138, 0.2883], ["O", 0.934, 0.2653, 0.4866], ["N", 0.8336, 0.5816, 0.856], ["O", 0.9737, 0.9388, 0.8938], ["Zn", 0.0934, 0.9816, 0.5584], ["O", 0.373, 0.7531, 0.3637], ["O", 0.488, 0.4027, 0.3405], ["Zn", 0.4421, 0.0848, 0.8013], ["O", 0.079, 0.4653, 0.436], ["O", 0.179, 0.6786, 0.9315], ["O", 0.1742, 0.2822, 0.5866], ["N", 0.113, 0.7814, 0.2964], ["O", 0.256, 0.1929, 0.1482], ["O", 0.4472, 0.0256, 0.0813], ["N", 0.2079, 0.8596, 0.5621], ["Ta", 0.5099, 0.7555, 0.4341], ["O", 0.6616, 0.1327, 0.6106], ["O", 0.7518, 0.9684, 0.8126], ["Ta", 0.0412, 0.8692, 0.1776], ["O", 0.6719, 0.4183, 0.935], ["O", 0.7016, 0.7836, 0.1581], ["N", 0.4718, 0.2811, 0.5611], ["Zn", 0.1961, 0.1111, 0.798], ["O", 0.0867, 0.0299, 0.2056], ["O", 0.9774, 0.4184, 0.7676], ["Zn", 0.2422, 0.8559, 0.3843], ["O", 0.9577, 0.0079, 0.6533]]}, "structure_after_r2scan": {"lattice_angstrom": [[11.257, 0.242, -0.567], [0.242, 11.508, 0.048], [-0.567, 0.048, 11.836]], "sites_fractional": [["Zn", 0.3425, 0.188, 0.5864], ["Zn", 0.9247, 0.0785, 0.3527], ["Ta", 0.7518, 0.8817, 0.3073], ["O", 0.7463, 0.3364, 0.5704], ["O", 0.0543, 0.6616, 0.469], ["Zn", 0.2228, 0.577, 0.0532], ["O", 0.6529, 0.1971, 0.3955], ["Ta", 0.1488, 0.599, 0.3341], ["N", 0.3041, 0.9993, 0.2956], ["O", 0.5851, 0.6241, 0.5274], ["O", 0.3252, 0.502, 0.9453], ["Zn", 0.8018, 0.3019, 0.4151], ["N", 0.4852, 0.9274, 0.7834], ["Zn", 0.8924, 0.6586, 0.4909], ["N", 0.835, 0.2118, 0.2719], ["O", 0.4404, 0.8344, 0.5705], ["O", 0.1111, 0.8693, 0.0339], ["O", 0.0842, 0.273, 0.2794], ["O", 0.9279, 0.7418, 0.1113], ["Ta", 0.9222, 0.3426, 0.8716], ["O", 0.4774, 0.2672, 0.0089], ["Ta", 0.665, 0.5746, 0.8651], ["N", 0.8455, 0.5846, 0.6215], ["N", 0.5952, 0.8841, 0.3803], ["O", 0.2208, 0.8768, 0.8048], ["Zn", 0.9402, 0.2831, 0.1767], ["Ta", 0.3536, 0.646, 0.87], ["Ta", 0.8485, 0.6504, 0.2169], ["O", 0.6805, 0.7206, 0.7836], ["Ta", 0.1108, 0.3011, 0.449], ["Ta", 0.5522, 0.7078, 0.1263], ["O", 0.6215, 0.3445, 0.193], ["O", 0.0871, 0.6367, 0.6892], ["N", 0.8238, 0.7303, 0.3559], ["O", 0.96, 0.7281, 0.8467], ["O", 0.2177, 0.559, 0.2037], ["Ta", 0.3339, 0.8943, 0.6845], ["O", 0.4941, 0.0632, 0.4224], ["O", 0.0934, 0.1056, 0.4169], ["Ta", 0.0906, 0.8307, 0.8831], ["Ta", 0.1864, 0.6925, 0.5775], ["O", 0.6625, 0.9084, 0.6055], ["O", 0.4734, 0.8382, 0.1758], ["O", 0.7049, 0.1672, 0.0535], ["Ta", 0.9527, 0.5846, 0.7671], ["Ta", 0.3566, 0.1666, 0.0406], ["O", 0.4942, 0.5727, 0.8236], ["Ta", 0.6425, 0.27, 0.6683], ["O", 0.6568, 0.6466, 0.0008], ["N", 0.2802, 0.0582, 0.666], ["Ta", 0.6621, 0.0363, 0.4921], ["O", 0.2976, 0.2249, 0.3937], ["O", 0.2897, 0.1509, 0.8911], ["O", 0.434, 0.7272, 0.9852], ["O", 0.9857, 0.5612, 0.2695], ["Zn", 0.4755, 0.4361, 0.0153], ["Ta", 0.7036, 0.5084, 0.5714], ["O", 0.4943, 0.5451, 0.1353], ["O", 0.9442, 0.3254, 0.0252], ["O", 0.8909, 0.9388, 0.237], ["N", 0.9999, 0.2056, 0.7988], ["O", 0.2731, 0.6236, 0.4663], ["O", 0.3159, 0.7048, 0.7123], ["Ta", 0.8957, 0.0817, 0.7501], ["O", 0.6464, 0.0189, 0.2201], ["Ta", 0.5982, 0.487, 0.2765], ["Ta", 0.6436, 0.2548, 0.9262], ["N", 0.7673, 0.256, 0.8233], ["O", 0.5408, 0.2037, 0.7983], ["O", 0.4783, 0.1723, 0.2387], ["O", 0.6292, 0.445, 0.6987], ["O", 0.7378, 0.5351, 0.1937], ["Ta", 0.647, 0.8829, 0.7573], ["O", 0.7175, 0.4727, 0.409], ["Ta", 0.6748, 0.1849, 0.2124], ["Ta", 0.4662, 0.9856, 0.2586], ["O", 0.5658, 0.6535, 0.2973], ["Ta", 0.4662, 0.2417, 0.3957], ["N", 0.8017, 0.9948, 0.428], ["Ta", 0.1827, 0.1241, 0.2653], ["O", 0.9601, 0.3268, 0.4799], ["N", 0.8267, 0.5039, 0.848], ["O", 0.9893, 0.9629, 0.8361], ["Zn", 0.1169, 0.0108, 0.5603], ["O", 0.3752, 0.7691, 0.353], ["O", 0.4875, 0.4008, 0.3579], ["Zn", 0.4159, 0.0861, 0.8013], ["O", 0.1559, 0.448, 0.4127], ["O", 0.1897, 0.6803, 0.9233], ["O", 0.1888, 0.2713, 0.5998], ["N", 0.1187, 0.7774, 0.2819], ["O", 0.2389, 0.2051, 0.1361], ["O", 0.4259, 0.0271, 0.0835], ["N", 0.1957, 0.8563, 0.5474], ["Ta", 0.508, 0.761, 0.4471], ["O", 0.7299, 0.123, 0.6305], ["O", 0.755, 0.9869, 0.8168], ["Ta", 0.027, 0.8637, 0.171], ["O", 0.6309, 0.4159, 0.9447], ["O", 0.7028, 0.7812, 0.1672], ["N", 0.5002, 0.2445, 0.5664], ["Zn", 0.1582, 0.1816, 0.7446], ["O", 0.0732, 0.0342, 0.1857], ["O", 0.0403, 0.444, 0.8151], ["Zn", 0.235, 0.8673, 0.3793], ["O", 0.9673, 0.044, 0.6239]]}, "run_times": ["r²SCAN and HSE06 on the channel's crystal in our DFT code (4 atoms): 11 s on 16 vCPUs (Intel Xeon).", "melt, quench and vibrations of the glass with PET-MAD, 6 runs (106 atoms): 2,419 to 3,362 s each on 4 vCPUs (AMD EPYC).", "r²SCAN relaxation of the glass in our DFT code, 6 runs (106 atoms): 447 to 1,446 s each on 16 vCPUs (Intel Xeon).", "levels of the glass in our DFT code, once with HSE06 and twice with dielectric-dependent PBE0, 6 runs (106 atoms): 379 to 686 s each on 16 vCPUs (Intel Xeon).", "melt and quench of the insulator on the channel with PET-MAD, 10 runs (291 atoms): 920 to 1,784 s each on 16 vCPUs (AMD EPYC, Intel Xeon).", "r²SCAN relaxation of the stack in our DFT code, 10 runs (381 atoms): 364 to 1,590 s each on 16 vCPUs (Intel Xeon)."]}